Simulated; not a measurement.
{"formula": "CsRb2CaCl5", "space_group": "Immm", "property": "effective masses", "method": {"name": "r²SCAN+rVV10 without spin–orbit coupling or phonons, as the bare bands' conductivity masses, averaged over each edge's carriers at 300 K", "program": "The DFT code and BoltzTraP2 26.3.1", "known_error": "In our tests against HSE06 with spin–orbit coupling, r²SCAN's mean masses were 8% off for the electrons of 12 semiconductors and 13% off for the holes of nine, which were mostly too light."}, "notes": ["A carrier's mass is the harmonic mean over directions.", "The distance to the next band is the least at one k-point, among the states within 0.1 eV of the edge.", "Values are capped at 50 mₑ. A heavier mass is only rough, and the interpolation's noise can make it far too light.", "Coordinates of k are in the reciprocal axes of the conventional cell.", "The remaining notes are on the crystal's structure and ground state.", "The gap of a halide in r²SCAN+rVV10 is typically 25 to 35% too narrow, by our tests."], "structure": {"cell": {"a": 5.22, "b": 7.587, "c": 15.527}, "sites": [["Cs", "2a", 0, 0, 0], ["Rb", "4j", 0.5, 0, 0.2922], ["Ca", "2c", 0.5, 0.5, 0], ["Cl", "2d", 0.5, 0, 0.5], ["Cl", "8l", 0, 0.2464, 0.3728]], "relaxed_in": "r²SCAN+rVV10", "starting_structure": "a calculated one from the Alexandria database"}, "values": {"electron_mass_mₑ": 0.49, "electron_masses_by_direction_mₑ": {"along c": 0.46, "along a": 0.48, "along b": 0.52}, "electron_density_of_states_mass_mₑ": 0.48, "effective_density_of_conduction_states_at_300_K_per_cm3": 8.3e+18, "conduction_bottom_at": "Γ", "distance_to_the_next_conduction_band_eV": 0.94, "hole_mass_mₑ": 2.7, "hole_masses_by_direction_mₑ": {"along b": 0.92, "along a": 43, "along c": "over 50"}, "hole_density_of_states_mass_mₑ": 9.7, "effective_density_of_valence_states_at_300_K_per_cm3": 7.6e+20, "valence_top_at": "zone-boundary point k = (0, 0, 1)", "distance_to_the_next_valence_band_eV": 0.0}, "ground_state": {"method": "r²SCAN+rVV10", "program": "dft", "energy_above_hull_meV_per_atom": 24, "magnetic_order": "none"}, "notes_on_the_results": {"notes": ["The valence band comes within 0.02 eV of its top at Γ too.", "Holes, whose edge lies at the zone-boundary point k = (0, 0, 1): 0.92 mₑ along b, 43.2 along a and 73 along c, with a harmonic mean of 2.67. Their band comes within 0.02 eV of that edge at Γ, where the gap counts as direct. Their density-of-states mass, with all bands and valleys, is 9.68 mₑ. At the edge's own wavevector, the next band lies 0.03 eV lower. Among the states within 0.1 eV of the edge, that vertical distance falls to zero."]}, "run_times": {"this_property": ["r²SCAN+rVV10 single point with band energies, 2 runs (9 atoms, 36 k-points): 12 s (bands at 25 k-points) and 16 s (bands at 34 k-points) on 4 vCPUs (Intel Xeon).", "r²SCAN+rVV10 single point with band energies, 4 runs (9 atoms, 36 k-points): from 6 s (bands at 248 k-points) to 22 s (bands at 320 k-points) on 16 vCPUs (Intel Xeon), summing to 53 s.", "BoltzTraP2, band interpolation and Boltzmann transport (9 atoms, 6 bands, 474 irreducible k-points): 10 s on 4 vCPUs (AMD EPYC).", "Together these used 17 vCPU-minutes."]}}